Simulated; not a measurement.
{"formula": "ScCo4Al8", "space_group": "I4/mmm", "property": "relaxed structure and formation energy", "method": {"name": "r²SCAN", "program": "dft", "known_error": "On magnetic metals in our tests, it missed measured formation enthalpies by 0.08 eV per atom and volumes by 2% on average. Its competing phases and elements may have used any of our builds. Put on one zero, their energies agreed within 0.13 meV per atom in nine of ten, but about one magnetic run in fifty ended in another state."}, "notes": ["A learned potential took the relaxation's first steps, and DFT finished it. No distortion of lower symmetry was looked for, except any that an order of spins or orbitals brings, so the crystal may be unstable against one.", "The hull is built from a list of measured and predicted phases of these elements, in the same method. Most of those were relaxed by a learned potential and then loosely by DFT, which in a few left the potential's cell as it was.", "In our tests the cohesive energies of 22 transition metals missed by 0.4 eV per atom on average, and a compound carries its elements' errors in proportion.", "The states at the Fermi level are averaged over about 0.1 eV.", "A label such as Al1 counts that element's sites, in the structure's order.", "The formation energy is relative to hcp Sc (ferromagnetic in r²SCAN, unlike the real metal; the moments lower that metal by about 40 meV per Sc atom), ferromagnetic fcc Co (lower in r²SCAN than its usual form) and fcc Al.", "Our list of phases has no other structure of this formula, so none was compared.", "r²SCAN puts the magnetic metals Cr, Fe and Co too low in energy beside many of their compounds, so one that has been made can seem unstable, most of all where that element is among its competing phases. In our tests, the formation energies of CoSb, Co₂P, Zr₂Co, HfCo₂, FeGe, FeSi and Cr₃Si lay about 0.1 to 0.2 eV per atom above measured ones, but those of Pt's alloys with Cr or Fe (CrPt₃, FePt, FePt₃ and Fe₃Pt) lay about as far below."], "caution": "Some of these results are doubtful; see the notes after them.", "values": {"formation_energy_eV_per_atom": -0.458, "energy_above_hull_meV_per_atom": 57, "cohesive_energy_eV_per_atom": 4.43, "band_gap_eV": 0.0, "states_at_fermi_level_per_eV_per_atom": 0.54, "unenhanced_sommerfeld_coefficient_mJ_per_K2_per_mol_of_atoms": 1.27, "density_g_per_cm3": 4.64, "volume_Å3_per_atom": 13.66, "magnetic_order": "antiferromagnetic", "kind_of_order_is_decided_in_this_method": false, "net_moment_μB_per_formula_unit": 0.0, "dimensions_of_bonding": 3, "is_polar": false, "nearest_neighbours_Å": {"Co–Al": 2.47, "Sc–Al": 2.86}, "neighbours": {"Sc": "12 Al (4 at 2.86 and 8 at 3.10 Å) and 8 Co at 3.24 Å", "Co": "8 Al (4 at 2.47 and 4 at 2.56 Å), 2 Co at 2.48 Å and 2 Sc at 3.24 Å [icosahedron]", "Al1": "4 Co at 2.56 Å, 9 Al (2 at 2.68, 3 at 2.73 and 4 at 3.14 Å) and 1 Sc at 2.86 Å", "Al2": "4 Co at 2.47 Å, 6 Al (2 at 2.63, 2 at 2.68 and 2 at 2.73 Å) and 2 Sc at 3.10 Å [distorted icosahedron]"}, "lowest_mixture_of_other_formulas": [{"formula": "Sc2Co3Al9", "space_group": "Cmcm", "share_of_atoms": 0.538, "formation_energy_eV_per_atom": -0.539, "structure_is_from": "the Materials Project"}, {"formula": "CoAl", "space_group": "Pm-3m", "share_of_atoms": 0.282, "formation_energy_eV_per_atom": -0.537, "structure_is_from": "the Materials Project"}, {"formula": "Co2Al5", "space_group": "P6_3/mmc", "share_of_atoms": 0.179, "formation_energy_eV_per_atom": -0.408, "structure_is_from": "the Materials Project"}], "energy_above_that_mixture_meV_per_atom": 57}, "structure": {"cell": {"a": 8.46, "c": 4.961}, "sites": [["Sc", "2a", 0, 0, 0], ["Co", "8f", 0.25, 0.25, 0.25], ["Al", "8i", 0.3386, 0, 0], ["Al", "8j", 0.28, 0.5, 0]], "relaxed_in": "r²SCAN", "before_relaxation": {"source": "a calculated one from the Alexandria database", "space_group": "I4/mmm", "cell": {"a": 8.437, "c": 5.082}, "sites": [["Sc", "2a", 0, 0, 0], ["Co", "8f", 0.25, 0.25, 0.25], ["Al", "8i", 0.3348, 0, 0], ["Al", "8j", 0.2789, 0.5, 0]]}}, "notes_on_the_results": {"notes": ["The relaxed crystal is itself among the listed phases, one built by analogy with a form of ScFe₄Al₈.", "The magnetic order is undecided, since the lowest states are too close to rank with confidence. DFT often gives a metal weak moments that the real one lacks, so this one's may not be real."]}, "run_times": {"relaxation_and_ground_state": ["The learned potential PET-OMat, first guess at the structure, which DFT may not use (13 atoms): 9 s on 4 vCPUs (AMD EPYC).", "r²SCAN single point, 6 runs (13 atoms): from 5 s (180 k-points, light settings) to 24 s (180 k-points, spin-polarised, light settings) on 4 vCPUs (AMD EPYC), summing to 86 s.", "r²SCAN single point, 10 runs (spin-polarised): from 9 s (13 atoms, 180 k-points, light settings) to 1.7 min (26 atoms, 128 k-points, light settings) on 16 vCPUs (AMD EPYC), summing to 4.2 min.", "r²SCAN relaxation, 6 runs: from 12 s (13 atoms, 500 k-points, 5 steps) to 91 s (26 atoms, 128 k-points, spin-polarised, 7 steps) on 16 vCPUs (AMD EPYC), summing to 3.8 min.", "r²SCAN single point, 2 runs (26 atoms, 90 k-points, spin-polarised, light settings): 20 to 22 s each on 16 vCPUs (AMD EPYC).", "r²SCAN single point with band energies (26 atoms, 250 k-points, bands at 116 k-points, spin-polarised): 82 s on 16 vCPUs (AMD EPYC).", "Together these used 2.8 vCPU-hours."]}}